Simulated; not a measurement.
{"material": "amorphous SiO₂/largely crystalline HfO₂ with an oxide layer of 75% Ti and 25% Y", "family": "dipole layers between amorphous silica and largely crystalline hafnia", "design": {"dopant": "Ti", "codopant": "Y", "share": 25}, "added_cations_1e14_per_cm2": {"Ti": 5.44, "Y": 1.81}, "method": "Learned potentials made this structure. NEP89 quenched the two films, and PET-MAD relaxed them, and then, with every mass set to 25 u, melted the middle of the stack at 5000 K, held it at 3200 K for 4.5 ps, cooled it to 1400 K in 9 ps and then to 100 K, and relaxed it. r²SCAN at 500 eV (PAW, Γ point, dipole correction) then relaxed it for up to 12 steps, towards 0.12 eV/Å. Atoms tagged 0 stayed where the potentials put them, and those tagged 2 moved as one body. The undoped stacks' and crystalline oxides' values were calculated beforehand in the DFT code, with the same PAW files. A threshold shift is the vacuum step of a blank, which is the same stack with a layer of HfO₂, less this stack's.", "check_against_measurements": "This method missed its check: for six elements, differences between mean shifts were 0.32 V off, where 0.25 was allowed and predicting no change gives 0.44. That supports a large change's direction, and not its size. The other quantities are unchecked. Measured with Ti alone, in other stacks: about +0.25 V for 1 nm of its oxide (Maeng et al., Applied Physics Letters 96, 082905, 2010). Measured with Y alone, in other stacks: −0.14 V for 0.1 nm of its oxide, and −0.22 V for 0.7 nm (Zheng et al., IEEE Transactions on Electron Devices, 2022).", "limits": "There is no silicon channel, gate metal or fixed charge, and the layer was put at the interface by hand. The potentials have no explicit long-range electrostatics. PET-MAD's energies favour large dipoles more than r²SCAN's do, so it probably exaggerates differences between layers. The slab's free faces can set its gap. The melt's height is fixed by an assumed volume for each oxide, which the added thickness mostly repeats.", "note": "This is one small glass. Its step scatters from glass to glass by 0.6 to 1.2 V, depending on the layer, so only the mean of many is a prediction. A state's shares are as the DFT code divides it among the atoms, and another division would give other shares.", "zero_of_the_shifts": "The blank only adds HfO₂ to HfO₂, which should shift nothing, yet its vacuum step lies 0.26 ± 0.05 V from that of the stack with no layer, for an unknown cause. So the zero of these shifts is unsure by about that much, and those from the blank were mostly more negative than the measured ones. This layer's mean shift is negative from the blank and positive from the stack with no layer, so the calculation doesn't show which way it moves a threshold.", "threshold_shift_of_all_cells_V": {"mean": -0.105, "standard_error": 0.063, "cells": 127, "mean_from_the_stack_with_no_layer": 0.158}, "r2SCAN": {"vacuum_step_hafnia_less_silica_eV": 0.442, "slab_gap_eV": 1.407, "highest_filled_state_shares": {"Si": 0.0, "O": 0.94, "Hf": 0.05, "Ti": 0.0, "Y": 0.01}, "lowest_empty_state_shares": {"Si": 0.01, "O": 0.21, "Hf": 0.0, "Ti": 0.78, "Y": 0.0}, "threshold_shift_V": -1.403, "largest_force_left_eV_per_angstrom": 0.1, "dopants": {"Ti": {"effective_coordination_number": 4.13, "oxygen_bond_angstrom": 1.851, "share_of_its_oxygens_on_Si": 0.45, "share_of_its_oxygens_on_Hf": 0.45}, "Y": {"effective_coordination_number": 5.23, "oxygen_bond_angstrom": 2.229, "share_of_its_oxygens_on_Si": 0.18, "share_of_its_oxygens_on_Hf": 0.73}}, "Si_O_Si_bridges": 41, "oxygens_on_one_Si": 14, "O_O_bonds": 0}, "structure_from_the_learned_potentials": {"cell_angstrom": [10.5, 10.5, 29.0], "elements": "Si O Si O O Si Si O Si O O O O Si O Si O O O O Si O Si O O Si Si Si O O O O Si O O Si O O O Si O O O Si O Si O O O O O O O Si Si O O O O O O O Si Si Si O Si O O Si O O Hf Hf Hf Hf Hf O O O Hf Hf O Hf Hf O O O O O O Hf O O O O O O Hf Hf O Hf O O O O O O Hf O O O Hf O Hf O Hf Hf O O O O O Hf O Hf O O O O O Hf Hf O Hf Hf O O O O O O O O O O Ti O Ti O O O Y O O Y O O O Ti Ti O Ti Ti O O O", "tags": "11110010100100000000010111100001010100101010001010110011000111111111001122212222211122112112121211111212111212122212112122121212122112212111212211111111111111111111111", "positions_angstrom": [[7.257, 4.819, 9.044], [4.248, 4.409, 11.662], [0.552, 4.537, 13.294], [0.405, 5.114, 14.762], [0.617, 8.298, 5.727], [5.634, 7.336, 8.408], [5.79, 3.901, 11.488], [6.863, 6.361, 8.857], [0.916, 9.388, 14.133], [8.092, 10.269, 7.804], [0.619, 5.64, 5.863], [4.899, 7.727, 9.771], [3.835, 1.949, 5.237], [0.667, 4.243, 6.693], [4.625, 6.351, 7.582], [8.202, 0.136, 6.209], [4.425, 3.103, 7.478], [7.179, 9.641, 5.397], [0.771, 4.534, 8.291], [8.822, 2.155, 8.438], [4.677, 1.736, 8.317], [6.126, 4.078, 9.919], [8.435, 2.931, 7.071], [9.883, 9.448, 10.158], [6.203, 7.959, 12.104], [4.909, 8.273, 11.261], [2.732, 4.715, 11.262], [1.352, 7.004, 6.323], [7.817, 1.752, 6.086], [5.42, 7.312, 5.236], [9.778, 3.491, 6.371], [8.339, 9.353, 12.452], [3.579, 0.453, 5.88], [6.806, 4.628, 12.485], [2.006, 3.444, 6.26], [10.04, 1.538, 13.633], [9.753, 10.49, 5.729], [1.272, 7.04, 7.956], [3.617, 7.808, 12.185], [5.799, 8.831, 5.802], [0.548, 2.818, 13.208], [2.869, 7.014, 5.774], [1.909, 3.377, 10.813], [7.788, 0.97, 8.852], [6.238, 1.427, 8.641], [0.658, 9.84, 6.225], [8.623, 4.752, 9.918], [2.009, 0.063, 5.67], [0.167, 6.306, 10.21], [0.725, 9.852, 7.834], [7.904, 0.532, 10.412], [0.352, 0.39, 14.411], [3.978, 0.544, 7.458], [3.627, 3.347, 6.083], [7.755, 7.787, 12.552], [0.805, 1.061, 9.699], [5.976, 8.555, 7.395], [4.214, 4.76, 5.484], [7.401, 4.099, 7.594], [7.811, 6.993, 13.919], [0.694, 9.031, 12.509], [4.023, 1.783, 9.811], [9.375, 5.725, 10.968], [1.231, 5.884, 9.088], [9.019, 10.225, 11.272], [2.601, 5.684, 9.965], [0.735, 9.949, 9.403], [8.501, 7.003, 11.359], [4.566, 9.791, 5.319], [4.319, 6.324, 5.979], [9.833, 4.888, 12.28], [1.964, 9.183, 10.12], [6.826, 4.478, 22.233], [9.414, 2.724, 23.331], [4.163, 9.727, 23.324], [0.308, 6.458, 19.593], [9.416, 9.724, 23.329], [8.267, 0.978, 23.757], [5.417, 6.225, 21.748], [2.695, 6.226, 21.944], [1.58, 4.477, 22.235], [5.43, 6.063, 19.652], [3.602, 4.367, 16.682], [4.688, 2.774, 16.438], [9.413, 6.223, 23.331], [5.457, 4.48, 23.708], [9.563, 7.011, 17.193], [3.105, 1.728, 15.632], [0.207, 7.979, 23.697], [4.014, 6.723, 18.449], [2.734, 7.139, 15.746], [1.58, 7.978, 22.228], [1.369, 2.756, 18.12], [8.265, 4.477, 23.759], [9.196, 1.337, 19.684], [0.206, 4.473, 23.705], [0.464, 9.881, 18.133], [1.241, 4.557, 20.119], [9.905, 9.986, 19.689], [2.612, 4.338, 18.366], [1.454, 7.852, 20.136], [6.829, 7.972, 22.229], [0.303, 8.27, 15.036], [2.692, 2.729, 21.947], [6.356, 1.061, 20.096], [2.565, 9.425, 13.957], [6.676, 4.417, 20.108], [0.168, 2.719, 21.749], [5.477, 2.815, 19.626], [7.947, 6.223, 21.937], [4.123, 4.423, 19.744], [5.414, 2.735, 21.748], [6.83, 0.977, 22.229], [2.692, 9.728, 21.936], [0.02, 2.742, 19.635], [5.456, 0.979, 23.696], [8.023, 7.806, 18.17], [5.979, 9.712, 19.442], [8.266, 7.97, 23.757], [1.354, 5.878, 17.86], [7.942, 2.729, 21.943], [3.016, 7.981, 23.754], [9.289, 4.193, 18.711], [4.163, 2.729, 23.334], [6.105, 8.585, 17.599], [1.577, 0.977, 22.23], [9.258, 7.749, 19.76], [3.016, 0.976, 23.755], [4.992, 6.136, 14.386], [0.165, 9.728, 21.744], [5.457, 7.978, 23.7], [4.157, 8.314, 17.26], [6.747, 5.272, 14.41], [3.016, 4.48, 23.764], [4.165, 6.228, 23.333], [0.679, 6.605, 16.086], [5.416, 9.723, 21.741], [6.477, 7.858, 20.114], [7.894, 4.779, 16.001], [6.39, 3.157, 17.761], [0.172, 6.222, 21.75], [4.032, 2.178, 18.357], [0.206, 0.972, 23.703], [7.939, 9.724, 21.947], [2.428, 0.778, 11.863], [1.94, 5.119, 12.635], [7.76, 4.444, 17.764], [5.495, 0.848, 15.777], [3.835, 7.499, 14.346], [1.277, 1.011, 20.157], [5.837, 2.295, 11.841], [6.92, 6.062, 18.186], [2.27, 0.601, 18.205], [8.634, 1.908, 14.172], [4.609, 9.855, 11.051], [6.5, 1.614, 14.006], [7.992, 9.721, 18.775], [4.086, 9.672, 18.826], [4.565, 0.668, 13.325], [1.12, 1.866, 11.242], [4.386, 1.085, 11.521], [9.92, 0.957, 12.018], [3.854, 0.18, 15.152], [2.37, 9.291, 11.892], [5.811, 3.428, 14.826], [2.953, 9.803, 16.532], [4.814, 8.69, 15.174]]}, "structure_after_r2SCAN": {"cell_angstrom": [10.5, 10.5, 29.0], "elements": "Si O Si O O Si Si O Si O O O O Si O Si O O O O Si O Si O O Si Si Si O O O O Si O O Si O O O Si O O O Si O Si O O O O O O O Si Si O O O O O O O Si Si Si O Si O O Si O O Hf Hf Hf Hf Hf O O O Hf Hf O Hf Hf O O O O O O Hf O O O O O O Hf Hf O Hf O O O O O O Hf O O O Hf O Hf O Hf Hf O O O O O Hf O Hf O O O O O Hf Hf O Hf Hf O O O O O O O O O O Ti O Ti O O O Y O O Y O O O Ti Ti O Ti Ti O O O", "tags": "11110010100100000000010111100001010100101010001010110011000111111111001122212222211122112112121211111212111212122212112122121212122112212111212211111111111111111111111", "positions_angstrom": [[7.226, 4.814, 9.05], [4.213, 4.57, 11.673], [0.482, 4.693, 13.295], [0.286, 5.286, 14.75], [0.617, 8.298, 5.727], [5.634, 7.336, 8.408], [5.742, 4.026, 11.5], [6.863, 6.361, 8.857], [0.85, 9.569, 14.076], [8.092, 10.269, 7.804], [0.619, 5.64, 5.863], [4.921, 7.76, 9.774], [3.835, 1.949, 5.237], [0.667, 4.243, 6.693], [4.625, 6.351, 7.582], [8.202, 0.136, 6.209], [4.425, 3.103, 7.478], [7.179, 9.641, 5.397], [0.771, 4.534, 8.291], [8.822, 2.155, 8.438], [4.677, 1.736, 8.317], [6.072, 4.103, 9.914], [8.435, 2.931, 7.071], [9.89, 9.572, 10.134], [6.208, 8.182, 12.077], [4.895, 8.39, 11.238], [2.691, 4.843, 11.294], [1.352, 7.004, 6.323], [7.817, 1.752, 6.086], [5.42, 7.312, 5.236], [9.778, 3.491, 6.371], [8.399, 9.447, 12.463], [3.579, 0.453, 5.88], [6.751, 4.813, 12.45], [2.006, 3.444, 6.26], [9.992, 1.718, 13.589], [9.753, 10.49, 5.729], [1.272, 7.04, 7.956], [3.606, 7.931, 12.171], [5.799, 8.831, 5.802], [0.503, 2.986, 13.18], [2.869, 7.014, 5.774], [1.911, 3.487, 10.828], [7.788, 0.97, 8.852], [6.238, 1.427, 8.641], [0.658, 9.84, 6.225], [8.576, 4.771, 9.941], [2.009, 0.063, 5.67], [0.084, 6.352, 10.158], [0.725, 9.852, 7.834], [7.882, 0.566, 10.416], [0.328, 0.583, 14.354], [3.978, 0.544, 7.458], [3.627, 3.347, 6.083], [7.744, 7.915, 12.525], [0.858, 1.157, 9.67], [5.976, 8.555, 7.395], [4.214, 4.76, 5.484], [7.401, 4.099, 7.594], [7.766, 7.123, 13.889], [0.672, 9.23, 12.447], [4.028, 1.834, 9.8], [9.295, 5.812, 10.953], [1.187, 5.904, 9.092], [9.046, 10.325, 11.279], [2.55, 5.784, 9.98], [0.753, 10.044, 9.396], [8.431, 7.11, 11.304], [4.566, 9.791, 5.319], [4.319, 6.324, 5.979], [9.763, 5.032, 12.284], [1.979, 9.284, 10.114], [6.595, 4.756, 22.217], [9.183, 3.003, 23.316], [3.932, 10.006, 23.309], [0.112, 6.728, 19.609], [9.185, 10.003, 23.313], [8.036, 1.257, 23.741], [5.186, 6.504, 21.733], [2.465, 6.505, 21.928], [1.349, 4.756, 22.22], [5.231, 6.334, 19.64], [3.397, 4.606, 16.632], [4.505, 3.038, 16.386], [9.182, 6.502, 23.315], [5.226, 4.759, 23.692], [9.291, 7.309, 17.038], [3.04, 2.029, 15.326], [-0.024, 8.258, 23.682], [3.819, 6.961, 18.406], [2.544, 7.36, 15.729], [1.349, 8.257, 22.212], [1.198, 3.035, 18.103], [8.035, 4.756, 23.744], [8.998, 1.637, 19.606], [-0.024, 4.752, 23.69], [0.261, 10.169, 18.099], [1.053, 4.834, 20.091], [9.699, 10.284, 19.659], [2.414, 4.644, 18.33], [1.256, 8.125, 20.113], [6.598, 8.251, 22.214], [0.167, 8.468, 14.942], [2.462, 3.008, 21.932], [6.14, 1.339, 20.08], [2.5, 9.563, 13.931], [6.463, 4.695, 20.079], [-0.062, 2.998, 21.734], [5.272, 3.083, 19.592], [7.716, 6.502, 21.922], [3.924, 4.681, 19.692], [5.183, 3.014, 21.732], [6.599, 1.256, 22.214], [2.462, 10.007, 21.92], [-0.169, 3.028, 19.618], [5.225, 1.258, 23.681], [7.81, 8.094, 18.13], [5.768, 9.986, 19.453], [8.036, 8.249, 23.741], [1.12, 6.17, 17.831], [7.711, 3.008, 21.927], [2.786, 8.26, 23.739], [9.107, 4.511, 18.723], [3.933, 3.008, 23.318], [5.883, 8.866, 17.604], [1.346, 1.256, 22.214], [9.066, 8.017, 19.686], [2.785, 1.254, 23.74], [4.909, 6.315, 14.394], [-0.066, 10.007, 21.728], [5.226, 8.256, 23.685], [3.948, 8.59, 17.285], [6.647, 5.442, 14.393], [2.785, 4.759, 23.749], [3.934, 6.507, 23.318], [0.438, 6.824, 16.052], [5.185, 10.002, 21.725], [6.272, 8.126, 20.094], [7.758, 4.991, 16.007], [6.19, 3.452, 17.733], [-0.059, 6.501, 21.735], [3.868, 2.4, 18.275], [-0.024, 1.251, 23.688], [7.708, 10.003, 21.932], [2.436, 0.917, 11.88], [1.871, 5.274, 12.635], [7.568, 4.725, 17.78], [5.342, 1.063, 15.831], [3.714, 7.666, 14.392], [1.052, 1.284, 20.136], [5.771, 2.44, 11.912], [6.716, 6.344, 18.154], [2.075, 0.862, 18.241], [8.572, 2.066, 14.105], [4.535, 9.948, 10.979], [6.439, 1.748, 14.088], [7.778, 9.999, 18.772], [3.863, 9.929, 18.839], [4.628, 0.648, 13.289], [1.125, 1.975, 11.223], [4.383, 1.182, 11.541], [9.904, 1.109, 11.976], [3.741, 0.411, 15.119], [2.393, 9.416, 11.882], [5.724, 3.604, 14.789], [2.793, 10.133, 16.493], [4.673, 8.853, 15.23]]}, "run_times": ["melt and quench of 2 cells with the learned potential PET-MAD, 64 runs (167 atoms): 3,027 to 7,310 s each on 4 vCPUs (AMD EPYC, Intel Xeon).", "r²SCAN relaxation, 128 runs (167 atoms): 113 to 884 s each on 16 vCPUs (AMD EPYC, Intel Xeon).", "HSE06 single point, 4 runs (167 atoms): 478 to 940 s each on 16 vCPUs (AMD EPYC, Intel Xeon)."]}